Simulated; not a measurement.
{"formula": "C7H6Cl2N2S", "space_group": "P-1", "property": "spin–orbit splittings at the band edges", "method": {"name": "r²SCAN with spin–orbit coupling", "program": "dft", "known_error": "In our tests on 11 semiconductors with no atom heavier than tellurium, r²SCAN's split-off energies were typically 5% under the measured ones (in Carrier and Wei, arXiv:cond-mat/0403409), while its gaps are usually too narrow, and its spin splittings have had only one test against measurement (Sakano et al., arXiv:1205.3005)."}, "notes": ["The bands, and so the gap, were made self-consistent with spin–orbit coupling, with no atom moved.", "The crystal has an inversion, which with time reversal keeps every level twofold, so no band's spins are split.", "Coordinates of k are in the reciprocal axes of the conventional cell.", "The remaining notes are on the crystal's structure and ground state.", "In a crystal of molecules, the gap in r²SCAN+rVV10 was typically 35 to 45% narrower than by G₀W₀ in our tests."], "structure": {"cell": {"a": 5.628, "b": 8.439, "c": 9.503, "alpha": 106.07, "beta": 97.28, "gamma": 92.86}, "sites": [["C", "2i", 0.048, 0.4341, 0.259], ["C", "2i", 0.1051, 0.8037, 0.0101], ["C", "2i", 0.1053, 0.2994, 0.0087], ["C", "2i", 0.1601, 0.6701, 0.7592], ["C", "2i", 0.1798, 0.4189, 0.1431], ["C", "2i", 0.2381, 0.7882, 0.8943], ["C", "2i", 0.3665, 0.7704, 0.5834], ["H", "2i", 0.1066, 0.5272, 0.3634], ["H", "2i", 0.1281, 0.9268, 0.6787], ["H", "2i", 0.3171, 1.0065, 0.5783], ["H", "2i", 0.3417, 0.4998, 0.1564], ["H", "2i", 0.3603, 0.5361, 0.6019], ["H", "2i", 0.4033, 0.8665, 0.9095], ["N", "2i", 0.2584, 0.9097, 0.6133], ["N", "2i", 0.3004, 0.6505, 0.643], ["S", "2i", 0.4173, 0.2593, 0.5294], ["Cl", "2i", 0.2074, 0.9491, 0.1776], ["Cl", "2i", 0.2747, 0.2796, 0.8668]], "relaxed_in": "r²SCAN+rVV10", "starting_structure": "a measured one from the Crystallography Open Database"}, "values": {"r²SCAN_gap_without_the_coupling_eV": 3.38, "r²SCAN_gap_with_the_coupling_eV": 3.38, "valence_top_at": "near k = (0.08, 0.42, 0)", "conduction_bottom_at": "near k = (0.46, −0.17, 0.17)", "valence_spin_splitting_meV": 0, "valence_spin_splitting_coefficient_α_eV_Å": 0, "conduction_spin_splitting_meV": 0, "conduction_spin_splitting_coefficient_α_eV_Å": 0}, "ground_state": {"method": "r²SCAN+rVV10", "program": "dft", "energy_above_hull_meV_per_atom": 264, "magnetic_order": "none"}, "notes_on_the_results": {"notes": ["Without the coupling, neither edge is a threefold level that lies clear of the other bands, so no split-off energy is given.", "The remaining notes are on the crystal's structure and ground state.", "Its volume ends 6% smaller than in the measured structure from which it began. The calculation leaves out thermal and zero-point expansion."]}, "run_times": {"this_property": ["r²SCAN single point, 2 runs (36 atoms): 6 s (24 k-points) and 14 s (96 k-points) on 16 vCPUs (AMD EPYC).", "r²SCAN single point with band energies, 3 runs (36 atoms, 24 k-points): from 7 s (bands at 15 k-points) to 16 s (bands at 114 k-points) on 16 vCPUs (AMD EPYC), summing to 33 s.", "r²SCAN+SOC single point with band energies (36 atoms, 24 k-points, with a search for the band edges over many further k-points): 21 s on 16 vCPUs (AMD EPYC).", "Together these used 20 vCPU-minutes."]}}